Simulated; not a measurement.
{"property": "capture of carriers at a defect's level", "host": "zinc-blende ZnSe", "formula": "ZnSe", "space_group": "F-43m", "defect": "Se on a site of Zn", "symbol": "Se_Zn", "level": "(+1/0)", "series": ["Capture at the levels of Se_Zn in zinc-blende ZnSe", "Capture at the (+1/0) level of Se_Zn in zinc-blende ZnSe, alone and with a neighbouring defect", "Capture at the (+1/0) level of defects on a site of Zn in zinc-blende ZnSe", "Capture at the (+1/0) level of Se on a cation's site, in several hosts"], "method": "Every value is calculated by DFT, and not measured, in our plane-wave PAW DFT code. Each is under its method's name: the screened hybrid HSE06; DD-r²SCAN, which is r²SCAN with a share of 1/ε∞ = 0.156 of unscreened exact exchange; the middle-range hybrid HISS; or plain r²SCAN, whose gap is too narrow. The cell has 216 sites, on r²SCAN's lattice, with one mean-value k-point and smooth cutoffs centred on 300 eV (HSE06 and HISS) and 360 eV (DD-r²SCAN and r²SCAN). The defect's runs and the band edges take large frozen cores for Se. Each charge's start came from a search of many sites, shapes and spins in r²SCAN and HSE06. HSE06 relaxed those starts. To find two states that a downhill path joins, one charge's structure is then given the other charge and relaxed. Each method relaxed both states at those spins, and followed each along the line through the minima, with closed shells kept unpolarised. Lower electronic states were searched for at both minima's structures, and not at the other points. The points take a looser SCF tolerance than the default, which moved a test's energy by under 0.2 meV. Where the carrier leaves its orbital on the defect, the difference of the two curves is extended as a straight line. Levels have Kumagai and Oba's correction (Phys. Rev. B 89, 195205), and count from that method's own band edges. The ions beyond the cell are added, as a second vibration that a point charge displaces, to the relaxation energies, Huang–Rhys factors, light, barriers and cross-sections. Cross-sections follow Alkauskas, Yan and Van de Walle (Phys. Rev. B 90, 075202), on each method's anharmonic curves. All take HSE06's electron–phonon coupling with the bands within 26 meV of the edge, uncorrected for the cell's charge, and a point charge's Sommerfeld factor at HSE06's harmonic mean mass. That analysis is by our own code. There is no spin–orbit coupling, dispersion term, vibrational entropy or narrowing of the gap by vibrations.", "lab_check": {"result": "This kind missed most of the marks that were set before it was compared with measurements. Only its levels passed. The figures are HSE06's, mostly for Si, Ge and GaN, and no gate oxide or silicon nitride was checked.", "levels": "Passed in HSE06 and DD-r²SCAN, and missed in the other two. 55 of 57 were found, and missed by 0.13 eV on average (10% of the gap), and by up to 0.67. DD-r²SCAN's missed by 0.13, HISS's by 0.18 and r²SCAN's by 0.28. Differences within a host missed by 0.14 eV, which is 90% of their mean size, though those over 0.2 eV had the right sign in 93% of pairs. The only three in oxides (Ga₂O₃ and ZnO) were all about 0.4 eV too shallow (34 to 71% of their depth). HSE06's gaps of GaN and AlN are 8% too narrow, and the other hybrids' 5 to 16% too wide. Oxides' gaps may be further off.", "relaxation_energies": "Missed. 20 were too large by 0.17 eV on average (53% of the measured mean), as an offset and not a factor, and the other hybrids' were larger still. In GaN about 0.07 eV of that comes from how the measured ones are defined. Changes within a host were good to 28%, and those over 0.1 eV had the right sign in 96% of pairs. Ten phonon energies were 37% too low, largely as they leave out the ions beyond the cell.", "light": "Missed. All 16 energies were too low, by 0.45 eV on average (17%; DD-r²SCAN's missed by 12% and HISS's by 11%) and by up to 1.3 in ZnO, though changes over 0.2 eV within a host all had the right sign. Ten widths in GaN were within 11% on average, but their order was unreliable.", "cross_sections": "Missed badly. 30 of 44 got a value. The 16 that release under three times their relaxation energy were off by a median factor of 10, and by up to 10⁵. The other 14 were off by a median factor of about 6,000, and by up to 10¹⁰ or more, nearly all too low, as were all 7 at attractive centres.", "barriers": "Missed. The cross-sections' own had a value for only 11, which missed by 0.02 eV on average, or as much as their size. Of the 16 classical barriers on the curves, 8 were under 0.1 eV, and the rest were 0.12 to 2.3 eV. So a high barrier or a small cross-section here doesn't show that the real capture is slow."}, "known_error": "A random sample, of 69 levels of 25 defects, was repeated in HSE06 in a cell about twice as large, at one k-point. In gaps over 2 eV the levels moved by 0.3% of the gap on average, the relaxation energies by 1.5% of their mean and the barriers by 5% of theirs. In narrower gaps those were 1.3%, 7% and 27%, the last mostly in a few cases. Cross-sections typically moved under twofold, but at worst by over 10⁵ (in Ge). By the later, fuller set of those repeats, about one in nine distances between the minima, and one in seven Huang–Rhys factors, moved by 10% or more. Searching 26 crossings in all coordinates changed their barriers by about 20% of their mean, and lowered 5 by over 0.1 eV. In a small cell, VASP's HSE06 repeated 172 sums of the two relaxation energies to 0.3% of their mean in the wider gaps, and to 0.5% in the narrower. In one more it ended in another electronic state, and was 55% higher. A barrier that rests on an extended curve is rough. Searching 47 defects again, with three times the random moves, found a state that was over 0.1 eV lower at 5 of their 154 stable charges (3%), all in oxides.", "definitions": "Q is the mass-weighted distance along the straight line from the higher charge's minimum (x = 0) to the lower's (x = 1). A charge's relaxation energy is its energy at the other's structure above its own minimum. Its phonon energy is from the cell's curvature along Q about that minimum, and its Huang–Rhys factor counts the phonons in its relaxation. A barrier on the curves is the least classical energy at which the two states meet, with the carrier at its band's edge. Tunnelling or a crossing off the line can make a real activation energy far lower, and a repulsive centre's field adds to it. Marcus's is (released − λ)²/4λ, for the mean relaxation energy λ, where the two are within twofold. A capture is inverted if it releases more than the final charge's relaxation energy. Light's energies are vertical ones, between the level and that band's edge. They're given where they lie in the gap and both charges keep the carrier on the defect, and don't show that it glows. A width is at half height, for a Gaussian. It takes one vibration along the line for all those in the cell, and so is narrower than they would give wherever soft and stiff ones both take part. A cross-section is for direct capture by many phonons alone, into one final structure, and is the coefficient over √(3kT/m), with the density-of-states mass. It leaves out capture through excited or hydrogen-like states, other vibrations, Auger capture and light, so a real one can be far larger. The carrier is taken to be in its band, though many oxides trap holes by themselves. A host's atom between the sites, with an empty site beside it, has sometimes just swung aside by about 1 Å, with its bonds whole. A small v is a vacancy.", "notes_with_values_in_HSE06_unless_they_name_another_method": ["Some of these results are doubtful; see the notes after them."], "band_gap_eV": {"HSE06": 2.42, "DD-r²SCAN": 2.81, "HISS": 2.86, "r²SCAN": 1.87}, "level_above_valence_band_eV": {"HSE06": 0.55, "DD-r²SCAN": 0.69, "HISS": 0.66, "r²SCAN": 0.3}, "distance_between_the_minima_u½Å": {"HSE06": 4.19, "DD-r²SCAN": 4.11, "HISS": 4.11, "r²SCAN": 3.96}, "longest_move_of_an_atom_Å": {"HSE06": 0.35, "DD-r²SCAN": 0.34, "HISS": 0.34, "r²SCAN": 0.34}, "part_of_each_relaxation_energy_from_ions_beyond_the_cell_eV": 0.06, "states": [{"charge": 1, "net_spin_μB": 1, "structure_in_HSE06": "One Se lies 0.51 Å from a 4-fold site of Zn, with 4 Se at 2.55 to 3.01 Å.", "relaxation_energy_eV": {"HSE06": 0.37, "DD-r²SCAN": 0.37, "HISS": 0.42, "r²SCAN": 0.3}, "phonon_energy_meV": {"HSE06": 14, "DD-r²SCAN": 14, "HISS": 15, "r²SCAN": 13}, "Huang_Rhys_factor": {"HSE06": 24.0, "DD-r²SCAN": 24.0, "HISS": 26.0, "r²SCAN": 20.0}}, {"charge": 0, "net_spin_μB": 0, "structure_in_HSE06": "One Se lies 0.86 Å from a 4-fold site of Zn, with 3 Se at 2.54 Å.", "relaxation_energy_eV": {"HSE06": 0.56, "DD-r²SCAN": 0.56, "HISS": 0.59, "r²SCAN": 0.49}, "phonon_energy_meV": {"HSE06": 15, "DD-r²SCAN": 15, "HISS": 16, "r²SCAN": 15}, "Huang_Rhys_factor": {"HSE06": 35.0, "DD-r²SCAN": 35.0, "HISS": 35.0, "r²SCAN": 31.0}}], "electron_capture": {"reaction": "Se_Zn(+1) + e⁻ → Se_Zn(0)", "centre": "attractive", "energy_released_eV": {"HSE06": 1.87, "DD-r²SCAN": 2.12, "HISS": 2.2, "r²SCAN": 1.57}, "barrier_rests_on_an_extended_curve_in": "HSE06, DD-r²SCAN, HISS and r²SCAN", "Marcus's_barrier_eV": {"HSE06": 1.07, "DD-r²SCAN": 1.45, "HISS": 1.44, "r²SCAN": 0.87}, "emitted_light_eV": {"HSE06": 1.31, "DD-r²SCAN": 1.55, "HISS": 1.61, "r²SCAN": 1.08}, "its_width_at_0_K_eV": {"HSE06": 0.24, "DD-r²SCAN": 0.25, "HISS": 0.25, "r²SCAN": 0.23}, "absorbed_light_that_frees_the_carrier_eV": {"HSE06": 2.24, "DD-r²SCAN": 2.49, "HISS": 2.62, "r²SCAN": 1.87}, "doubts_on_the_cross_section": "In HSE06 the capture releases over three times its relaxation energy, where one vibration gives far too little, and other routes usually take over. An attractive centre often captures much faster through its hydrogen-like states.", "direct_multiphonon_cross_section_at_300_K_cm²": {"HSE06": 2.6e-22, "DD-r²SCAN": "under 1e-24", "HISS": "under 1e-24", "r²SCAN": 6.1e-20}, "in_HSE06": {"coupling_eV_per_u½Å": 0.011, "coupling_taken_at": "Se_Zn(0)", "Sommerfeld_factor_at_300_K": 6.3, "coefficient_at_300_K_cm³_per_s": 8.5e-15, "cross_section_cm²": {"150 K": "under 1e-24", "450 K": 5.6e-20}, "its_activation_energy_near_300_K_eV": 0.38}}, "hole_capture": {"reaction": "Se_Zn(0) + h⁺ → Se_Zn(+1)", "centre": "neutral", "energy_released_eV": {"HSE06": 0.55, "DD-r²SCAN": 0.69, "HISS": 0.66, "r²SCAN": 0.3}, "barrier_rests_on_an_extended_curve_in": "HISS", "barrier_on_the_curves_eV": {"HSE06": 0.08, "DD-r²SCAN": "not found, as the level stops moving", "HISS": 0.08, "r²SCAN": 0.0}, "Marcus's_barrier_eV": {"HSE06": 0.0, "DD-r²SCAN": 0.03, "HISS": 0.01, "r²SCAN": 0.01}, "emitted_light_eV": {"HSE06": 0.18, "DD-r²SCAN": 0.32, "HISS": 0.25}, "its_width_at_0_K_eV": {"HSE06": 0.14, "DD-r²SCAN": 0.14, "HISS": 0.15}, "absorbed_light_that_frees_the_carrier_eV": {"HSE06": 1.11, "DD-r²SCAN": 1.26, "HISS": 1.25, "r²SCAN": 0.8}, "direct_multiphonon_cross_section_at_300_K_cm²": {"HSE06": 8.3e-16, "HISS": 6.8e-16, "r²SCAN": 7.5e-15}, "its_range_among_the_hybrids_in_decades": 0.1, "in_HSE06": {"coupling_eV_per_u½Å": 0.005, "coupling_taken_at": "Se_Zn(+1)", "Sommerfeld_factor_at_300_K": 1.0, "coefficient_at_300_K_cm³_per_s": 1e-08, "cross_section_cm²": {"150 K": 4.7e-16, "450 K": 1.2e-15}, "its_activation_energy_near_300_K_eV": 0.02}}, "agreement_between_methods": {"the_level_lies": {"in the gap's lower half": "HSE06, DD-r²SCAN, HISS and r²SCAN"}, "the_lower_barrier_on_the_curves_is": {"the hole's": "HSE06, HISS and r²SCAN"}, "the_electron's_capture_is": {"inverted": "HSE06, DD-r²SCAN, HISS and r²SCAN"}, "the_hole's_capture_is": {"inverted": "HSE06, DD-r²SCAN, HISS and r²SCAN"}, "range_of_λ_among_the_hybrids_as_percent_of_its_mean": 8}, "atoms_in_HSE06": {"orbital_that_takes_the_carrier": "By Löwdin's projections at x = 0.5 and one k-point, which can make like atoms differ, it has 41% on Se5 (mostly p) and 36% on Se1 (mostly p), and 3% on the half of the atoms that is furthest from the defect.", "bonds_and_near_distances_that_change_most_Å_from_+1_to_0": ["Se1–Se5 3.01 → 3.33", "Zn3–Se5 2.455 → 2.378", "Zn2–Se5 2.455 → 2.378", "Zn1–Se5 2.455 → 2.378", "Zn3–Se8 2.450 → 2.486", "Se7–Zn1 2.450 → 2.486", "Zn2–Se6 2.450 → 2.486"], "columns": "atom | place at x = 0, in Å from the defect's middle | move to x = 1, in Å | moments at x = 0 and 1, in μB | Bader charges likewise", "nearest_atoms": ["Se1 | 0.00 0.00 0.00 | 0.20 0.20 -0.20 | 0.37 0.00 | 0.29 0.15", "Se2 | 1.24 1.24 1.85 | 0.04 0.04 -0.02 | 0.02 0.00 | -0.61 -0.64", "Se3 | -1.85 1.24 -1.24 | 0.02 0.04 -0.04 | 0.02 0.00 | -0.61 -0.64", "Se4 | 1.24 -1.85 -1.24 | 0.04 0.02 -0.04 | 0.02 0.00 | -0.61 -0.64", "Se5 | -1.74 -1.74 1.74 | 0.01 0.01 -0.01 | 0.39 0.00 | -0.66 -0.83", "Zn1 | -3.14 -0.29 3.14 | 0.02 -0.12 -0.02 | 0.01 0.00 | 0.85 0.84", "Zn2 | -0.29 -3.14 3.14 | -0.12 0.02 -0.02 | 0.01 0.00 | 0.85 0.84", "Zn3 | -3.14 -3.14 0.29 | 0.02 0.02 0.12 | 0.01 0.00 | 0.85 0.84", "Se6 | 1.11 -1.73 4.56 | -0.02 -0.02 -0.02 | 0.00 0.00 | -0.85 -0.85", "Se7 | -4.56 1.11 1.72 | 0.02 -0.02 0.02 | 0.00 0.00 | -0.85 -0.85", "Se8 | -1.73 -4.57 -1.12 | -0.02 0.02 0.02 | 0.00 0.00 | -0.85 -0.85"]}, "curves_in_HSE06": {"columns": "x | Q in u½Å | the cell's energy in eV above its own minimum, of Se_Zn(+1) | of Se_Zn(0). Brackets mark a point that the curve leaves out, as one charge's electrons are changing their state there or before it, and a dash one that wasn't obtained.", "points": ["-2.55 | -10.67 | 1.523 | –", "-1.69 | -7.08 | 0.940 | (2.703)", "-1.14 | -4.79 | 0.619 | (2.390)", "-0.60 | -2.50 | 0.160 | 1.316", "0.00 | 0.00 | 0.000 | 0.499", "0.25 | 1.05 | 0.025 | 0.277", "0.50 | 2.09 | 0.095 | 0.122", "0.75 | 3.14 | 0.196 | 0.030", "1.00 | 4.19 | 0.307 | 0.000", "1.54 | 6.44 | 0.532 | 0.134", "2.14 | 8.97 | (0.912) | 0.591", "2.77 | 11.62 | – | 1.389", "3.45 | 14.46 | – | 2.583"]}, "host_crystal": {"primitive_cell_Å": ["2.8333 -2.8333 0.0000", "-2.8333 0.0000 -2.8333", "2.8333 2.8333 0.0000"], "supercell_matrix": [[-3, 0, 3], [-3, 0, -3], [-3, -6, -3]], "nearest_image_Å": 17, "means_over_directions_in_r²SCAN": {"optical_permittivity": 6.41, "static_permittivity": 9.46, "mean_longitudinal_optical_phonon_meV": 31}, "masses_of_one_band_and_valley_in_HSE06": {"electron": {"density_of_states": 0.13, "harmonic_mean": 0.13}, "hole": {"density_of_states": 0.92, "harmonic_mean": 0.28}}}, "notes_on_the_results": {"notes_with_values_in_HSE06_unless_they_name_another_method": ["In DD-r²SCAN the level stops moving along the line before it reaches the valence band. An excited state, which an extended curve may follow, or other motions could still take it there, so this doesn't show that holes are captured slowly."]}, "run_times": ["HSE06 relaxation and search for lower electronic states in our DFT code, 3 runs (216 atoms): 25 to 33 s each on one H100.", "HSE06 in our DFT code: both charges' relaxations, the points of both curves, and the searches for lower electronic states (216 atoms): 271 s on one H100.", "HSE06 relaxation of the perfect supercell, and band edges in the primitive cell, in our DFT code (216 atoms): 13 s on one H100.", "HSE06 electron–phonon couplings with the band edges in our DFT code (216 atoms): 167 s on one H100.", "DD-r²SCAN in our DFT code: both charges' relaxations, the points of both curves, and the searches for lower electronic states (216 atoms): 397 s on one H100.", "DD-r²SCAN relaxation of the perfect supercell, and band edges in the primitive cell, in our DFT code (216 atoms): 15 s on one H100.", "HISS in our DFT code: both charges' relaxations, the points of both curves, and the searches for lower electronic states (216 atoms): 323 s on one H100.", "HISS relaxation of the perfect supercell, and band edges in the primitive cell, in our DFT code (216 atoms): 26 s on one H100.", "r²SCAN in our DFT code: both charges' relaxations, the points of both curves, and the searches for lower electronic states (216 atoms): 1,995 s on 32 vCPUs (AMD EPYC 9755).", "r²SCAN relaxation of the perfect supercell, and band edges in the primitive cell, in our DFT code (216 atoms): 143 s on 32 vCPUs (Intel Xeon)."]}